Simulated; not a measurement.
{"formula": "Cr3Ta8O24", "space_group": "Imm2", "property": "band gap", "method": {"name": "HSE06, without phonons or spin–orbit coupling", "program": "dft", "known_error": "In our tests HSE06 and r²SCAN disagreed on which magnets are half-metals, as on Co₂MnSi and Co₂FeSi, and we have no test of one spin's gap against measurement."}, "notes": ["HSE06 exaggerates a metal's splitting of the spins, and can make a half-metal of one that really has no such gap, or no moments.", "The calculation keeps the crystal's symmetry, so it could miss a gap that needs orbitals or charges to order, or atoms to pair.", "Spin–orbit coupling, which is left out, can open a gap in a partly filled 4d or 5d shell.", "An atomic sphere holds only a third to three quarters of a 4d or 5d ion's spin.", "The remaining notes are on the crystal's structure and ground state.", "r²SCAN+U can choose the wrong magnetic order, or give one to a crystal that really has none."], "caution": "The crystal's structure or ground state is in some doubt; see the notes after the results.", "structure": {"cell": {"a": 6.648, "b": 6.677, "c": 18.405}, "sites": [["Cr", "2a", 0, 0, 0], ["Cr", "2a", 0, 0, 0.4908], ["Cr", "2b", 0, 0.5, 0.2436], ["Ta", "2a", 0, 0, 0.3213], ["Ta", "2a", 0, 0, 0.6592], ["Ta", "2a", 0, 0, 0.8288], ["Ta", "2b", 0, 0.5, 0.0917], ["Ta", "2b", 0, 0.5, 0.4104], ["Ta", "2b", 0, 0.5, 0.5722], ["Ta", "2b", 0, 0.5, 0.743], ["Ta", "2b", 0, 0.5, 0.9201], ["O", "4c", 0.1927, 0, 0.7438], ["O", "4c", 0.193, 0, 0.5785], ["O", "4c", 0.1977, 0, 0.9065], ["O", "4c", 0.1993, 0, 0.4088], ["O", "4c", 0.2142, 0, 0.2547], ["O", "4c", 0.2181, 0, 0.0635], ["O", "4d", 0, 0.301, 0.3283], ["O", "4d", 0, 0.3012, 0.8283], ["O", "4d", 0, 0.3014, 0.6626], ["O", "4d", 0, 0.2996, 0.4877], ["O", "4d", 0, 0.303, 0.9927], ["O", "4d", 0, 0.3105, 0.1623]], "relaxed_in": "r²SCAN+U (U = 1 eV on Cr)", "starting_structure": "a calculated one from the Materials Project"}, "values": {"band_gap_eV": 0.0, "gap_of_one_spin_eV": 4.02, "sizes_of_the_largest_moments_within_atomic_spheres_μB": {"Cr": 2.63, "Ta": 0.13}}, "ground_state": {"method": "r²SCAN+U", "program": "dft", "energy_above_hull_meV_per_atom": 85, "band_gap_eV": 0.0, "band_gap_with_spin_orbit_eV": 0.0, "magnetic_order": "ferromagnetic", "kind_of_order_is_decided_in_this_method": false}, "notes_on_the_results": {"notes": ["It is a half-metal in HSE06: the minority spin has a gap of 4.02 eV, with the Fermi level about 3.8 eV above the gap's lower edge.", "In r²SCAN+U it is a half-metal too.", "The remaining notes are on the crystal's structure and ground state.", "The lowest calculated mixture of competing phases rests on the fitted energy of Cr, with which that metal's compounds are usually off by 0.1 eV for each of its atoms, and seldom by over 0.3. Alloys and other metal-rich compounds of Cr are left out in r²SCAN+U, and one of them might lower the mixture.", "The magnetic order is undecided, since the lowest states are too close to rank with confidence.", "The ground state's Fermi level lies about 0.6 eV above a gap of about 1.0 eV, with 1 electron between them for every 35 atoms.", "The crystal comes out as a metal with its U, which suits insulators: a U favours moments, and an order of charges or orbitals that would open a gap can be missed."]}, "run_times": {"this_property": ["HSE06 single point with band energies, 2 runs (35 atoms, 32 k-points, bands at 11 k-points, spin-polarised): 3.3 to 3.6 min each on 32 vCPUs (Intel Xeon).", "PBEsol+U single point, 2 runs (35 atoms, 9 k-points, spin-polarised): 19 to 31 s each on 4 vCPUs (Intel Xeon).", "PBEsol+U search for the lowest filling of the orbitals (35 atoms, 9 k-points, spin-polarised, light settings): 5.8 min on 4 vCPUs (Intel Xeon).", "Together these used 4.1 vCPU-hours."]}}